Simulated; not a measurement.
{"step": "Ti(C2H5)CpCl2* → TiCpCl2* + C2H5*", "abbreviations": {"Cp": "cyclopentadienyl, C5H5"}, "face": "γ-TiAl(110)", "about": "Part of a network of reactions for the thermal atomic layer deposition of TiAl on itself. The slab was cut from the crystal at rev-vdW-DF2's lattice (a = 2.808, c = 4.064 Å), and is 8.4 Å thick, with its lowest 57% of atoms held and Al outermost. Its indices are those of the usual four-atom cell, whose a is √2 times that one. In rev-vdW-DF2 it had the lowest surface energy, by only 1 to 3%, of 8 endings of 5 low-index faces that aren't polar, each in its smallest cell, at chemical potentials midway between those of the film's equilibria with its two neighbouring solids. In rev-vdW-DF2's tests of this slab with Cl, CO and an adatom, a finer k-mesh than the energies' moved an energy of adsorption by up to 0.02 eV (1.3%), a wider cell (where the site was the same) by 0.02 eV (1.4%), and more held layers by 0.09 eV (6.0%), where the percentages are of those energies' mean size. The film is taken to be this form of the crystal, though it may grow in another, or be amorphous. The clean slab has no moment in rev-vdW-DF2, but r²SCAN+rVV10 has a magnetic state that is 5 meV an atom lower, which isn't used.", "method": "Plane-wave PAW DFT in our DFT code. rev-vdW-DF2 made the structures and vibrations, from starts that learned potentials proposed, and r²SCAN+rVV10, optB88-vdW and RPBE are single points on those structures. optB88-vdW is close kin to rev-vdW-DF2, so their agreement shows little, and RPBE has no dispersion, so it binds large fragments too weakly. A star marks what is adsorbed. Each fragment is alone in its cell on a clean face, where a film that grows is crowded and rough. Energies are electronic, with no zero-point energy unless they say so. The slab is Al64Ti48, with its lowest 64 atoms held, in a cell of 1.83 nm² by 27.5 Å, with a dipole correction. Its k-mesh is 2×2 shifted for structures and 2×2 shifted for energies, which are extrapolated from a Gaussian smearing of 0.2 eV. Each energy had a search for lower electronic states. rev-vdW-DF2's also tested for a magnet, and the other methods have spin only where it found one. Wavenumbers are with the slab held still, so by the reduced mass the stretch of a bond to one of its atoms is too low, by up to about half where that atom is much the lighter. Reactants and products are each at their lowest found, and apart, from runs that aren't among those timed here. Atoms count as bonded within 1.22 times the sum of their covalent radii plus 0.1 Å, and hollows of different stacking aren't told apart.", "search": "The learned potential PET-MAD began 18 scans and 40 guesses with the bonds half made, and refined the lowest, which it also tried at 24 other places. Another learned potential climbed from 32 copies of the lowest tops. A second search began from a low pose of Ti(C2H5)CpCl2* that DFT had relaxed. DFT tried 4 of the lowest paths, and a lower one may exist. Moves between sites and conformers are taken to be faster than the step. One calculator jumped between all these structures, which is the likely cause of any warning on its trajectory's energy.", "known_errors": ["Against 15 barriers of small molecules on Ru, Rh, Ir and NiAl, derived from measurements (three are those of functionals that match molecular beams, one of them RPBE), the mean absolute error was 0.41 eV (46% of the mean size) in rev-vdW-DF2, 0.50 (55%) in r²SCAN+rVV10, 0.35 (39%) in optB88-vdW and 0.16 (18%) in RPBE. On average rev-vdW-DF2 put the 7 from the gas 0.56 eV (77%) too low, the 5 splittings on the surface 0.29 eV (31%) too low and the 3 recombinations 0.28 eV (22%) too high. In rev-vdW-DF2, 29 differences between them of over 0.2 eV (0.87 on average) were 58% off, and 86% had the right sign. So rev-vdW-DF2 missed our pass mark (0.2 eV and 25%, with differences under 50% off and 85% right in sign). RPBE met it. Trends between faces are barely tested. No measured case had a halogen, a precursor or a large ligand, or was on Mo or a silicide.", "In all 26 whole reactions that were checked against tabulated enthalpies (of metal halides, carbonyls and RuO₄), all four methods put the way from the gaseous precursor to the film too far uphill, by a mean 1.6 to 1.9 eV a molecule (47% to 57% of the mean size). Their spread doesn't show this error, and how it's shared among the steps is unknown.", "A random 162 steps were searched again on PET-MAD alone, about three times as hard and from another seed. In rev-vdW-DF2 its top was over 0.1 eV lower (about 14% of a typical barrier) in 24, and that much higher in 11. Only 10 of the lower ones were converged saddles that lead to the products, and those were at most 0.5 eV lower.", "As a test of the program alone, VASP made r²SCAN+rVV10 single points on the same structures for 1099 steps of smaller fragments without spin. Its barriers differed from our DFT code's by a mean 0.004 eV (0.6% of their mean size), and by at most 0.03."], "outcome": "The top is a saddle that was converged on DFT's forces, with a negative curvature along its mode. DFT relaxations from its two sides gave the structures before and after it. Those could stop at 0.05 eV/Å, so either may be a shelf and no true minimum.", "top_above_the_reactants_eV": {"rev-vdW-DF2": 0.72, "r²SCAN+rVV10": 0.81, "optB88-vdW": 0.73, "RPBE": 0.58, "range": "0.23 eV, 32% of their mean size (0.09 eV without RPBE)"}, "reaction_energy_eV": {"rev-vdW-DF2": -0.6, "r²SCAN+rVV10": -0.57, "optB88-vdW": -0.61, "RPBE": -1.0, "range": "0.43 eV, 62% of their mean size (0.04 eV without RPBE)", "signs": "agree"}, "rates": {"about": "By transition-state theory, at kT/h over the highest in free energy of the top and the two sides, with no tunnelling, diffusion or count of equivalent paths. Where two fragments meet, a constant is per site, and is to be multiplied by both coverages. The adsorbate's atoms vibrate harmonically on a rigid slab, with imaginary modes and those under 50 cm⁻¹ raised to that, which understates the entropy of what is loosely bound.", "°C": [200, 300, 400], "forward": {"rev-vdW-DF2_zero_point_change_to_the_top_eV": -0.05, "rev-vdW-DF2_prefactor_over_the_top_at_300_°C_per_s": "4.5e+13", "log10_rate_constant_per_s": {"rev-vdW-DF2": [6.4, 7.7, 8.7], "r²SCAN+rVV10": [5.4, 6.9, 8.0], "optB88-vdW": [6.3, 7.6, 8.6], "RPBE": [7.9, 9.0, 9.7], "range": [2.5, 2.1, 1.7], "range_without_RPBE": [1.0, 0.8, 0.7]}}, "backward": {"rev-vdW-DF2_zero_point_change_to_the_top_eV": -0.1, "rev-vdW-DF2_prefactor_over_the_top_at_300_°C_per_s": "9.2e+12", "log10_rate_constant_per_s": {"rev-vdW-DF2": [-0.1, 2.2, 3.9], "r²SCAN+rVV10": [-0.8, 1.6, 3.4], "optB88-vdW": [-0.4, 2.0, 3.7], "RPBE": [-3.0, -0.1, 1.9], "range": [2.9, 2.3, 2.0], "range_without_RPBE": [0.7, 0.6, 0.5]}}}, "in_rev-vdW-DF2": {"apart": {"Ti(C2H5)CpCl2*": "Ti to 4 Al and 1 Ti; C to 1 Al (×2); Cl to 1 Al (×2)", "TiCpCl2*": "Ti to 4 Al and 1 Ti; Cl to 1 Al (×2)", "C2H5*": "C to 1 Al"}, "along_the_path": {"before": {"eV_against_the_top_on_the_structures_mesh": -0.72, "parting_Ti1–C2_Å": 2.42, "bonded": "Ti to 4 Al and 1 Ti; C to 1 Al (×2); Cl to 1 Al (×2)"}, "top": {"eV_against_the_top_on_the_structures_mesh": 0.0, "parting_Ti1–C2_Å": 3.89, "bonded": "Ti to 4 Al and 1 Ti; C to 2 Al; C to 1 Al (×2); Cl to 1 Al (×2)"}, "after": {"eV_against_the_top_on_the_structures_mesh": -0.47, "parting_Ti1–C2_Å": 4.87, "bonded": "Ti to 4 Al and 1 Ti; C to 1 Al (×3); Cl to 1 Al (×2)"}}, "at_the_top": {"bonds_to_the_slab_Å": {"Ti1–Ti(s)": [2.6], "Ti1–Al(s)": [2.7, 2.85, 2.9, 3.03], "C2–Al(s)": [2.18, 2.47], "C13–Al(s)": [2.34], "C17–Al(s)": [2.55], "Cl19–Al(s)": [2.46], "Cl20–Al(s)": [2.52]}, "own_bonds_Å": {"C2–C5": 1.54, "C9–C11": 1.38, "Ti1–C13": 2.48, "C11–C13": 1.47, "Ti1–H14": 2.12, "C13–C15": 1.46, "C9–C17": 1.44, "C15–C17": 1.4, "Ti1–Cl19": 2.41, "Ti1–Cl20": 2.36}, "bader_charge_e": -1.98, "bader_charges_e": {"Ti1": 1.04, "C2": -0.77, "C5": -0.0, "C9": -0.04, "C11": -0.1, "C13": -0.46, "C15": -0.16, "C17": -0.18, "Cl19": -0.77, "Cl20": -0.74}, "work_function_eV": {"clean": 4.27, "with_it": 4.17}, "d_band_centre_of_the_bonded_atoms_when_clean_eV": 1.13, "moment_of_the_cell_μB": 0.28, "largest_move_of_a_slab_atom_Å": 0.18, "wavenumbers_cm-1": "118i 47 58 71 86 87 98 105 117 126 136 148 150 151 171 183 186 199 286 306 334 476 552 577 717 741 790 808 830 862 868 883 921 940 961 1000 1047 1058 1096 1121 1186 1195 1272 1363 1363 1369 1389 1424 1444 1466 2843 2850 2891 2946 2956 3016 3102 3116 3131 3138", "structure_Å": "Ti1 0.00 0.00 1.38; C2 0.59 -3.82 1.81; H3 0.21 -4.86 1.78; H4 -0.25 -3.24 2.25; C5 1.81 -3.67 2.73; H6 1.54 -3.90 3.77; H7 2.63 -4.36 2.47; H8 2.23 -2.65 2.70; C9 -0.43 4.50 2.75; H10 -0.07 5.51 2.91; C11 0.34 3.36 2.64; H12 1.42 3.30 2.73; C13 -0.53 2.21 2.36; H14 -0.37 1.32 3.00; C15 -1.89 2.75 2.39; H16 -2.80 2.15 2.36; C17 -1.82 4.13 2.60; H18 -2.67 4.80 2.74; Cl19 -1.95 -0.88 2.49; Cl20 2.08 0.11 2.49; Ti(s) 0.04 -0.16 -1.22; Al(s) -2.34 -1.12 0.08; Al(s) 0.12 2.39 0.12; Al(s) -0.03 -2.71 0.04; Al(s) 2.42 0.72 0.06; Al(s) 2.18 -4.29 -0.03; Al(s) -2.22 3.94 0.09"}}, "notes": ["Whatever has over nine atoms other than H is in a wider cell than the rest. Each energy is taken against its own cell's clean slab."], "doubts": ["Some of these results are doubtful; see the notes after them."], "notes_on_the_results": {"doubts": ["TiCpCl2* has a moment, but r²SCAN+rVV10 would make the whole slab a magnet. So that method ran without spin, and its energy includes rev-vdW-DF2's change with spin, of -0.02 eV.", "TiCpCl2* has a moment in RPBE that differs from rev-vdW-DF2's by over 2 μB, so that energy may include the slab's own magnetism.", "The top has a moment, but r²SCAN+rVV10 would make the whole slab a magnet. So that method ran without spin, and its energy includes rev-vdW-DF2's change with spin, of -0.01 eV.", "The top has a moment in RPBE that differs from rev-vdW-DF2's by over 2 μB, so that energy may include the slab's own magnetism.", "The top had the program's warning on its electronic state: unconfirmed state."]}, "run_times": ["a search for a fragment's poses with the learned potential PET-MAD (132 atoms): 1,489 s on 16 vCPUs (AMD EPYC).", "a search for a step's saddles with the learned potential PET-MAD, 2 runs (132 atoms): 2,135 to 3,185 s each on 16 vCPUs (AMD EPYC, Intel Xeon).", "rev-vdW-DF2 search for a saddle and its ends in our DFT code, with the learned potential PET-MAD choosing the steps, 3 runs (132 atoms): 1,109 to 9,795 s each on 16 vCPUs (AMD EPYC, Intel Xeon).", "rev-vdW-DF2 relaxation of a slab in our DFT code (112 atoms): 58 s on 16 vCPUs (AMD EPYC).", "rev-vdW-DF2 single point on a slab in our DFT code, with a search for lower electronic states, 4 runs (112 to 132 atoms): 32 to 1,373 s each on 16 vCPUs (AMD EPYC, Intel Xeon).", "r²SCAN+rVV10 single point on a slab in our DFT code, with a search for lower electronic states, 2 runs (112 to 132 atoms): 96 to 179 s each on 16 vCPUs (AMD EPYC).", "optB88-vdW single point on a slab in our DFT code, with a search for lower electronic states, 2 runs (112 to 132 atoms): 53 to 2,335 s each on 16 vCPUs (AMD EPYC, Intel Xeon).", "RPBE single point on a slab in our DFT code, with a search for lower electronic states, 2 runs (112 to 132 atoms): 35 to 1,001 s each on 16 vCPUs (AMD EPYC).", "searches for saddles and their ends with a learned potential, and not DFT (132 atoms): 31 s on one shared H100.", "rev-vdW-DF2 force constants of an adsorbate by finite differences in our DFT code, 4 runs (132 atoms): 912 to 2,913 s each on 16 vCPUs (AMD EPYC, Intel Xeon)."]}